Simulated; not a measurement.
{"series": "A free film of a compound in the phase tetragonal (P4₂/nmc) with (101) faces, 8 layers of cations thick, at its crystal's own lattice, bare", "what_changes": "the compound", "about": "These values are gathered from the members' own records, and the series may have further members that aren't given here. A pair of members is compared in the methods that have both. The methods disagree on it if two put it in opposite orders, each by more than any stated margin, and it's otherwise too close to tell if one is within that margin. Signs are counted likewise. A percentage is null where the mean size is within the margin. Agreement between methods doesn't show that they're right.", "quantities": [{"quantity": "the mean surface energy of its two faces, in J/m²", "methods_and_checks": ["Single points, in VASP unless another code is named, on r²SCAN+rVV10 structures that the learned potential PET-MAD searched, at 0 K with static nuclei. One-shot HSE06 is HSE06's energy and levels on r²SCAN+rVV10's orbitals, without self-consistency. r²SCAN+rVV10's bare surface energies, as means over Wulff shapes, against 17 measured on oxides, nearly all by calorimetry on powders: 28% off on average (our mark is 25%), and 7 are too large in size; the changes between them are 79% off (mark 50%), and 37 of 49 go the right way. This missed our marks. The measurements disagree too: monoclinic ZrO2 has 3.45 J/m² by its heat of solution (Radha et al., 2009), and 1.93 by that of adsorbing water (Drazin and Castro, 2015). r²SCAN+rVV10's shifts of the outer atoms, against 18 from diffraction on TiO2, Al2O3, MgO and ZnO: 64% off on average (our mark is 40%), and 12 are too large in size; 16 of 18 have the right sign. This missed our marks. A search with twice the effort, from another seed, found a lower form, by over 0.02 J/m², in 0 of 40 bare films that keep their phase. The largest gain was 0.00 J/m², or 0% of their mean surface energy. The records give the forms so found, but a film with no such start may have missed as much."], "members": [{"member": "HfO2", "r²SCAN+rVV10": 1.558, "r²SCAN": 1.317, "PBEsol": 1.241, "LDA": 1.472, "one-shot HSE06": 1.201}, {"member": "ZrO2", "r²SCAN+rVV10": 1.463, "r²SCAN": 1.239, "PBEsol": 1.192, "LDA": 1.412, "one-shot HSE06": 1.161}, {"member": "Hf0.5Zr0.5O2", "r²SCAN+rVV10": 1.509, "r²SCAN": 1.277, "PBEsol": 1.216, "LDA": 1.44, "one-shot HSE06": 1.178}], "agreement": {"margin": 0.02, "all methods": {"on_each_member's_sign": {"agree": 3, "disagree": 0}, "on_each_pair's_order": {"agree": 2, "disagree": 0, "too_close_to_tell": 1}}, "r²SCAN against r²SCAN+rVV10": {"on_each_member's_sign": {"agree": 3, "disagree": 0}, "on_each_pair's_order": {"agree": 3, "disagree": 0}, "mean_difference": -0.232, "mean_absolute_difference_as_percent_of_the_mean_size": 15.4, "mean_absolute_difference_in_changes_between_members_as_percent_of_their_mean_size": 17.9}, "PBEsol against r²SCAN+rVV10": {"on_each_member's_sign": {"agree": 3, "disagree": 0}, "on_each_pair's_order": {"agree": 3, "disagree": 0}, "mean_difference": -0.294, "mean_absolute_difference_as_percent_of_the_mean_size": 19.4, "mean_absolute_difference_in_changes_between_members_as_percent_of_their_mean_size": 48.4}, "LDA against r²SCAN+rVV10": {"on_each_member's_sign": {"agree": 3, "disagree": 0}, "on_each_pair's_order": {"agree": 3, "disagree": 0}, "mean_difference": -0.0687, "mean_absolute_difference_as_percent_of_the_mean_size": 4.5, "mean_absolute_difference_in_changes_between_members_as_percent_of_their_mean_size": 36.8}, "one-shot HSE06 against r²SCAN+rVV10": {"on_each_member's_sign": {"agree": 3, "disagree": 0}, "on_each_pair's_order": {"agree": 2, "disagree": 0, "too_close_to_tell": 1}, "mean_difference": -0.33, "mean_absolute_difference_as_percent_of_the_mean_size": 21.9, "mean_absolute_difference_in_changes_between_members_as_percent_of_their_mean_size": 57.9}}}, {"quantity": "the film's energy over the compound's usual crystal, in meV per cation", "methods_and_checks": ["Single points, in VASP unless another code is named, on r²SCAN+rVV10 structures that the learned potential PET-MAD searched, at 0 K with static nuclei. One-shot HSE06 is HSE06's energy and levels on r²SCAN+rVV10's orbitals, without self-consistency. r²SCAN+rVV10's bare surface energies, as means over Wulff shapes, against 17 measured on oxides, nearly all by calorimetry on powders: 28% off on average (our mark is 25%), and 7 are too large in size; the changes between them are 79% off (mark 50%), and 37 of 49 go the right way. This missed our marks. The measurements disagree too: monoclinic ZrO2 has 3.45 J/m² by its heat of solution (Radha et al., 2009), and 1.93 by that of adsorbing water (Drazin and Castro, 2015). r²SCAN+rVV10's shifts of the outer atoms, against 18 from diffraction on TiO2, Al2O3, MgO and ZnO: 64% off on average (our mark is 40%), and 12 are too large in size; 16 of 18 have the right sign. This missed our marks. A search with twice the effort, from another seed, found a lower form, by over 0.02 J/m², in 0 of 40 bare films that keep their phase. The largest gain was 0.00 J/m², or 0% of their mean surface energy. The records give the forms so found, but a film with no such start may have missed as much."], "members": [{"member": "HfO2", "r²SCAN+rVV10": 399.4, "r²SCAN": 377.2, "PBEsol": 351.3, "LDA": 371.3, "one-shot HSE06": 364.9}, {"member": "ZrO2", "r²SCAN+rVV10": 320.3, "r²SCAN": 299.6, "PBEsol": 290.1, "LDA": 305.1, "one-shot HSE06": 302.5}, {"member": "Hf0.5Zr0.5O2", "r²SCAN+rVV10": 360.2, "r²SCAN": 338.8, "PBEsol": 320.6, "LDA": 337.9, "one-shot HSE06": 333.0}], "agreement": {"margin": 3.0, "all methods": {"on_each_member's_sign": {"agree": 3, "disagree": 0}, "on_each_pair's_order": {"agree": 3, "disagree": 0}}, "r²SCAN against r²SCAN+rVV10": {"on_each_member's_sign": {"agree": 3, "disagree": 0}, "on_each_pair's_order": {"agree": 3, "disagree": 0}, "mean_difference": -21.4, "mean_absolute_difference_as_percent_of_the_mean_size": 6.0, "mean_absolute_difference_in_changes_between_members_as_percent_of_their_mean_size": 1.9}, "PBEsol against r²SCAN+rVV10": {"on_each_member's_sign": {"agree": 3, "disagree": 0}, "on_each_pair's_order": {"agree": 3, "disagree": 0}, "mean_difference": -39.3, "mean_absolute_difference_as_percent_of_the_mean_size": 10.9, "mean_absolute_difference_in_changes_between_members_as_percent_of_their_mean_size": 22.6}, "LDA against r²SCAN+rVV10": {"on_each_member's_sign": {"agree": 3, "disagree": 0}, "on_each_pair's_order": {"agree": 3, "disagree": 0}, "mean_difference": -21.9, "mean_absolute_difference_as_percent_of_the_mean_size": 6.1, "mean_absolute_difference_in_changes_between_members_as_percent_of_their_mean_size": 16.3}, "one-shot HSE06 against r²SCAN+rVV10": {"on_each_member's_sign": {"agree": 3, "disagree": 0}, "on_each_pair's_order": {"agree": 3, "disagree": 0}, "mean_difference": -26.5, "mean_absolute_difference_as_percent_of_the_mean_size": 7.4, "mean_absolute_difference_in_changes_between_members_as_percent_of_their_mean_size": 21.1}}}, {"quantity": "the film's gap, in eV", "methods_and_checks": ["Single points, in VASP unless another code is named, on r²SCAN+rVV10 structures that the learned potential PET-MAD searched, at 0 K with static nuclei. One-shot HSE06 is HSE06's energy and levels on r²SCAN+rVV10's orbitals, without self-consistency. The crystals' ionisation energies in HSE06, one-shot or self-consistent, against 9 from photoemission on oxides and GaN: 7% off on average (our mark is 10%), and 3 are too large in size; the changes between them are 71% off (mark 50%), and 24 of 27 go the right way. This missed our marks. A search with twice the effort, from another seed, found a lower form, by over 0.02 J/m², in 0 of 40 bare films that keep their phase. The largest gain was 0.00 J/m², or 0% of their mean surface energy. The records give the forms so found, but a film with no such start may have missed as much. One-shot gaps are wider than self-consistent ones by 10% in TiO2, 32% in CeO2, and within 5% of them in our other compounds that had both."], "members": [{"member": "HfO2", "r²SCAN+rVV10": 4.74, "one-shot HSE06": 5.95}, {"member": "ZrO2", "r²SCAN+rVV10": 4.2, "one-shot HSE06": 5.43}, {"member": "Hf0.5Zr0.5O2", "r²SCAN+rVV10": 4.36, "one-shot HSE06": 5.62}], "agreement": {"margin": 0.05, "one-shot HSE06 against r²SCAN+rVV10": {"on_each_member's_sign": {"agree": 3, "disagree": 0}, "on_each_pair's_order": {"agree": 3, "disagree": 0}, "mean_difference": 1.23, "mean_absolute_difference_as_percent_of_the_mean_size": 27.8, "mean_absolute_difference_in_changes_between_members_as_percent_of_their_mean_size": 9.3}}}, {"quantity": "the crystal's ionisation energy through the film's faces, as their mean, in eV", "methods_and_checks": ["Single points, in VASP unless another code is named, on r²SCAN+rVV10 structures that the learned potential PET-MAD searched, at 0 K with static nuclei. One-shot HSE06 is HSE06's energy and levels on r²SCAN+rVV10's orbitals, without self-consistency. The crystals' ionisation energies in HSE06, one-shot or self-consistent, against 9 from photoemission on oxides and GaN: 7% off on average (our mark is 10%), and 3 are too large in size; the changes between them are 71% off (mark 50%), and 24 of 27 go the right way. This missed our marks. A search with twice the effort, from another seed, found a lower form, by over 0.02 J/m², in 0 of 40 bare films that keep their phase. The largest gain was 0.00 J/m², or 0% of their mean surface energy. The records give the forms so found, but a film with no such start may have missed as much. One-shot gaps are wider than self-consistent ones by 10% in TiO2, 32% in CeO2, and within 5% of them in our other compounds that had both."], "members": [{"member": "HfO2", "r²SCAN+rVV10": 7.64, "one-shot HSE06": 8.35}, {"member": "ZrO2", "r²SCAN+rVV10": 7.56, "one-shot HSE06": 8.27}, {"member": "Hf0.5Zr0.5O2", "r²SCAN+rVV10": 7.62, "one-shot HSE06": 8.32}], "agreement": {"margin": 0.05, "one-shot HSE06 against r²SCAN+rVV10": {"on_each_member's_sign": {"agree": 3, "disagree": 0}, "on_each_pair's_order": {"agree": 1, "disagree": 0, "too_close_to_tell": 2}, "mean_difference": 0.707, "mean_absolute_difference_as_percent_of_the_mean_size": 9.3, "mean_absolute_difference_in_changes_between_members_as_percent_of_their_mean_size": 12.5}}}, {"quantity": "the mean surface stress, in N/m", "methods_and_checks": ["Single points, in VASP unless another code is named, on r²SCAN+rVV10 structures that the learned potential PET-MAD searched, at 0 K with static nuclei. One-shot HSE06 is HSE06's energy and levels on r²SCAN+rVV10's orbitals, without self-consistency. It hasn't been checked against measurements. A search with twice the effort, from another seed, found a lower form, by over 0.02 J/m², in 0 of 40 bare films that keep their phase. The largest gain was 0.00 J/m², or 0% of their mean surface energy. The records give the forms so found, but a film with no such start may have missed as much."], "members": [{"member": "HfO2", "r²SCAN+rVV10": 5.56}, {"member": "ZrO2", "r²SCAN+rVV10": 4.95}, {"member": "Hf0.5Zr0.5O2", "r²SCAN+rVV10": 5.21}]}]}